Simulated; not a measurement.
{"formula": "TlNiMo2O8", "space_group": "P-3m1", "property": "magnetic ground state among collinear orders", "method": {"name": "r²SCAN+U (U = 2.4 eV on Ni and 2.7 eV on Mo)", "program": "dft", "known_error": "On oxides and halides with a U in our tests, it told rightly whether a magnet has a net moment or is an antiferromagnet in 158 of 184, missed measured ordered moments by 0.3 μB on average, and gave an order to 10 of 11 that really have none. Its competing phases and elements may have used any of our builds. Put on one zero, their energies agreed within 0.13 meV per atom in nine of ten, but about one magnetic run in fifty ended in another state."}, "notes": ["The moments are spins alone, and a site's is that within a sphere whose radius is about 0.4 of its atom's shortest bond.", "A label such as O2 counts that element's sites, in the structure's order.", "The values with spin–orbit coupling rest on a further run, with no atom moved and the spins started along c. All the others leave it out.", "In our tests on oxides of divalent Mn or Ni, the gap in r²SCAN with a U was mostly too narrow, by up to 1.8 eV."], "caution": "Some of these results are doubtful; see the notes after them.", "structure": {"cell": {"a": 5.747, "c": 6.454}, "sites": [["Tl", "1a", 0, 0, 0], ["Ni", "1b", 0, 0, 0.5], ["Mo", "2d", "1/3", "2/3", 0.2256], ["O", "2d", "1/3", "2/3", 0.9592], ["O", "6i", 0.1617, 0.8383, 0.3074]], "relaxed_in": "r²SCAN+U (U = 2.4 eV on Ni and 2.7 eV on Mo)", "starting_structure": "a calculated one from the Open Quantum Materials Database"}, "values": {"magnetic_order": "antiferromagnetic", "kind_of_order_is_decided_in_this_method": true, "net_moment_μB_per_formula_unit": 0.0, "site_moments_μB": {"Tl": [0.2, -0.2], "Ni": [1.73, -1.73], "O2": [0.09, -0.09]}, "with_spin_orbit": {"sizes_of_spin_moments_μB": {"Tl": 0.2, "Ni": 1.73}}, "without_it_on_the_same_k_points": {"sizes_of_spin_moments_μB": {"Tl": 0.2, "Ni": 1.73}}, "list_of_orders": [{"order": "the ground state's order (spins opposed in 2/3 of the Ni–Ni pairs at 5.74 Å and none at 6.46 Å)", "energy_meV_per_magnetic_atom": -0.8}, {"order": "parallel spins", "energy_meV_per_magnetic_atom": 0}, {"order": "spins opposed in none of the Ni–Ni pairs at 5.74 Å and half at 6.46 Å", "energy_meV_per_magnetic_atom": 5.5}, {"order": "spins opposed in none of the Ni–Ni pairs at 5.74 Å and all at 6.46 Å", "energy_meV_per_magnetic_atom": 19.9}]}, "ground_state": {"method": "r²SCAN+U", "program": "dft", "energy_above_hull_meV_per_atom": 94}, "notes_on_the_results": {"notes": ["By their coarse meshes of k-points, the list's energies can be several meV off.", "Spins are opposed in 2/3 of the Ni–Ni pairs at 5.75 Å and in none at 6.45 Å. The spins form alternating (100) layers, 5.0 Å apart.", "This is the lowest state found from six collinear starts. The list's distances and energies, per Ni, are from rougher runs with fewer k-points, on the structure relaxed from parallel spins. With the two compared states relaxed and with the full k-points, this state lies 2.2 meV per Ni below parallel spins. The list leaves out further states, from +22 up.", "In its magnetic order, a distortion strains the crystal by up to 0.3% and shifts atoms by up to 0.05 Å, which is averaged out in the structure that is given.", "The electrons with a U may settle in several states, and this is the lowest that a search found in this cell."]}}